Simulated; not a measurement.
{"formula": "Sr3Rh2Zn9", "space_group": "Immm", "property": "relaxed structure and formation energy", "method": {"name": "r²SCAN", "program": "dft", "known_error": "On alloys and other crystals with few anions or none in our tests, it missed measured formation enthalpies by 0.05 eV per atom and volumes by 1.5% on average. Its competing phases and elements may have used any of our builds. Put on one zero, their energies agreed within 0.13 meV per atom in nine of ten, but about one magnetic run in fifty ended in another state."}, "notes": ["A learned potential took the relaxation's first steps, and DFT finished it. No distortion of lower symmetry was looked for, except any that an order of spins or orbitals brings, so the crystal may be unstable against one.", "The hull is built from a list of measured and predicted phases of these elements, in the same method. Most of those were relaxed by a learned potential and then loosely by DFT, which in a few left the potential's cell as it was.", "In our tests the cohesive energies of 22 transition metals missed by 0.4 eV per atom on average, and a compound carries its elements' errors in proportion.", "The states at the Fermi level are averaged over about 0.1 eV.", "A label such as Sr1 counts that element's sites, in the structure's order.", "The formation energy is relative to fcc Sr (ferromagnetic in r²SCAN, unlike the real metal; the moments lower that metal by about 8 meV per Sr atom), fcc Rh and hcp Zn.", "Our list of phases has no other structure of this formula, so none was compared."], "values": {"formation_energy_eV_per_atom": -0.305, "energy_above_hull_meV_per_atom": 44, "cohesive_energy_eV_per_atom": 2.41, "band_gap_eV": 0.0, "states_at_fermi_level_per_eV_per_atom": 0.45, "unenhanced_sommerfeld_coefficient_mJ_per_K2_per_mol_of_atoms": 1.05, "density_g_per_cm3": 6.37, "volume_Å3_per_atom": 19.68, "magnetic_order": "none", "dimensions_of_bonding": 3, "is_polar": false, "nearest_neighbours_Å": {"Zn–Zn": 2.54, "Rh–Zn": 2.61, "Sr–Zn": 3.08, "Sr–Rh": 3.2}, "neighbours": {"Sr1": "12 Zn (4 at 3.08 and 8 at 3.31 Å)", "Sr2": "2 Rh at 3.20 Å and 14 Zn at 3.23 to 3.70 Å", "Rh": "8 Zn (2 at 2.61, 4 at 2.63 and 2 at 2.73 Å) and 2 Sr at 3.20 Å", "Zn1": "4 Zn at 2.55 Å, 4 Rh at 2.73 Å and 4 Sr at 3.46 Å", "Zn2": "5 Zn (3 at 2.54 to 2.55 and 2 at 2.96 to 3.26 Å), 2 Rh at 2.63 Å and 4 Sr (1 at 3.08, 2 at 3.23 and 1 at 3.70 Å)", "Zn3": "4 Zn (2 at 2.54, 1 at 2.94 and 1 at 3.26 Å), 1 Rh at 2.61 Å and 5 Sr (2 at 3.26, 2 at 3.31 and 1 at 3.37 Å)"}, "shortest_distances_of_other_pairs_Å": {"Rh–Rh": 3.38}, "lowest_mixture_of_other_formulas": [{"formula": "SrRhZn2", "space_group": "Pnma", "share_of_atoms": 0.571, "formation_energy_eV_per_atom": -0.416, "structure_is_from": "Alexandria"}, {"formula": "SrZn5", "space_group": "Pnma", "share_of_atoms": 0.429, "formation_energy_eV_per_atom": -0.26, "structure_is_from": "the Materials Project"}], "energy_above_that_mixture_meV_per_atom": 44}, "structure": {"cell": {"a": 4.291, "b": 9.548, "c": 13.453}, "sites": [["Sr", "2a", 0, 0, 0], ["Sr", "4i", 0, 0, 0.2981], ["Rh", "4h", 0, 0.177, 0.5], ["Zn", "2d", 0.5, 0, 0.5], ["Zn", "8l", 0, 0.2827, 0.1099], ["Zn", "8l", 0, 0.346, 0.3479]], "relaxed_in": "r²SCAN", "before_relaxation": {"source": "a calculated one from the Alexandria database", "space_group": "Immm", "cell": {"a": 4.346, "b": 9.643, "c": 13.46}, "sites": [["Sr", "2a", 0, 0, 0], ["Sr", "4i", 0, 0, 0.3019], ["Rh", "4h", 0, 0.1853, 0.5], ["Zn", "2d", 0.5, 0, 0.5], ["Zn", "8l", 0, 0.2834, 0.1142], ["Zn", "8l", 0, 0.3489, 0.3429]]}}, "notes_on_the_results": {"notes": ["No lower state came from starting with parallel or opposed spins."]}, "run_times": {"relaxation_and_ground_state": ["The learned potential PET-MAD, first guess at the structure, which DFT may not use (14 atoms): 10 s on 4 vCPUs (AMD EPYC).", "r²SCAN single point, 5 runs (14 atoms): from 15 s (135 k-points, light settings) to 21 s (160 k-points, light settings) on 4 vCPUs, summing to 95 s.", "r²SCAN single point, 9 runs: from 8 s (14 atoms, 324 k-points) to 23 s (28 atoms, 80 k-points, spin-polarised, light settings) on 16 vCPUs (AMD EPYC), summing to 2.1 min.", "r²SCAN relaxation (14 atoms, 135 k-points, 7 steps): 21 s on 16 vCPUs (AMD EPYC).", "r²SCAN single point with band energies (14 atoms, 160 k-points, bands at 135 k-points): 21 s on 16 vCPUs (AMD EPYC).", "Together these used 52 vCPU-minutes."]}}